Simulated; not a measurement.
{"formula": "Ag2CuF4", "space_group": "C2/m", "property": "magnetic ground state among collinear orders", "method": {"name": "r²SCAN", "program": "dft", "known_error": "On insulators without a U in our tests, it told rightly whether a magnet has a net moment or is an antiferromagnet in 124 of 135, missed measured ordered moments by 0.4 μB on average, and gave an order to 9 of 22 that really have none. Its competing phases and elements may have used any of our builds. Put on one zero, their energies agreed within 0.13 meV per atom in nine of ten, but about one magnetic run in fifty ended in another state."}, "notes": ["The moments are spins alone, and a site's is that within a sphere whose radius is about 0.4 of its atom's shortest bond.", "A label such as F3 counts that element's sites, in the structure's order."], "caution": "Some of these results are doubtful; see the notes after them.", "structure": {"cell": {"a": 9.902, "b": 4.821, "c": 3.774, "beta": 91.84}, "sites": [["Ag", "4i", 0.3369, 0, 0.5147], ["Cu", "2a", 0, 0, 0], ["F", "2b", 0, 0.5, 0], ["F", "2c", 0, 0, 0.5], ["F", "4i", 0.1888, 0, 0.0199]], "relaxed_in": "r²SCAN", "starting_structure": "a calculated one from the Alexandria database"}, "values": {"magnetic_order": "antiferromagnetic", "kind_of_order_is_decided_in_this_method": true, "net_moment_μB_per_formula_unit": 0.0, "site_moments_μB": {"Cu": [0.72, -0.72], "F3": [0.06, -0.06]}, "list_of_orders": [{"order": "spins opposed in all of the Cu–Cu pairs at 3.77 Å, all at 4.82 Å and half at 5.51 Å", "energy_meV_per_magnetic_atom": -69}, {"order": "the ground state's order (spins opposed in all of the Cu–Cu pairs at 3.77 Å, none at 4.82 Å and none at 5.51 Å)", "energy_meV_per_magnetic_atom": -69}, {"order": "spins opposed in all of the Cu–Cu pairs at 3.77 Å, none at 4.82 Å and all at 5.51 Å", "energy_meV_per_magnetic_atom": -69}, {"order": "parallel spins", "energy_meV_per_magnetic_atom": 0}]}, "ground_state": {"method": "r²SCAN", "program": "dft", "energy_above_hull_meV_per_atom": 35}, "notes_on_the_results": {"notes": ["By their coarse meshes of k-points, the list's energies can be several meV off.", "The crystal's relaxation began in space group I4/mmm with 7 atoms in the primitive cell, and didn't keep that symmetry.", "The crystal lies 35 meV per atom above another structure of this formula, one from our own calculations in space group P2_1/c.", "Spins are opposed in all of the Cu–Cu pairs at 3.77 Å and in none at 4.82 Å. The spins form alternating (001) layers, 3.8 Å apart. In the usual tetragonal axes of the undistorted crystal, they are (101) layers. The pairs that F bridges at over 140° are Cu–F–Cu at 3.77 Å (180°), all opposed; and Cu–F–Cu at 4.82 Å (180°), all parallel.", "No state is clearly lower than this one, of those found from 32 collinear starts. The list's distances and energies, per Cu, are from rougher runs with fewer k-points, on one structure close to the final one. With the two compared states relaxed and with the full k-points, this state lies 66 meV per Cu below parallel spins. With the full k-points, and relaxed, the order that promised the most (at −69 in the rougher runs) lies 0.3 meV per Cu below this state. The list leaves out further states, from 0.0 up.", "Parallel spins gain 92 meV per Cu by a distortion that changes the crystal's symmetry, to which an opposed order led, and the comparison allows for that.", "Without a U, the gap in r²SCAN of a compound with moments on an open d shell can be several times too narrow."]}}